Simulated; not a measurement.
{"formula": "Mg2Pd3Si2", "space_group": "R3m", "property": "electric field gradients and quadrupole couplings", "method": {"name": "r²SCAN", "program": "our DFT code", "known_error": "In our tests on 74 crystals, 83 quadrupole couplings of various elements lay typically 10% from the measured ones, and within 25% four times in five, though small ones can be far off."}, "notes": ["The gradients are for atoms at rest. Vzz is the tensor's principal value of largest size. A coupling is the size of eQVzz/h, for the isotope's tabulated quadrupole moment Q (Stone, IAEA, INDC(NDS)-0833, 2021). A site's number counts its element's sites in the structure's order."], "caution": "Some of these results are doubtful; see the notes after them.", "structure": {"cell": {"a": 4.291, "c": 20.586}, "sites": [["Mg", "3a", 0, 0, 0], ["Mg", "3a", 0, 0, 0.4802], ["Pd", "3a", 0, 0, 0.123], ["Pd", "3a", 0, 0, 0.6149], ["Pd", "3a", 0, 0, 0.8697], ["Si", "3a", 0, 0, 0.2449], ["Si", "3a", 0, 0, 0.7413]], "relaxed_in": "r²SCAN", "starting_structure": "a calculated one from the Open Quantum Materials Database"}, "values": {"sites": {"Mg1": {"Vzz_1e21_V_per_m2": -1.57, "asymmetry": 0.0, "Vzz_axis": "along c (towards a neighbouring Pd)", "isotope": "25Mg", "quadrupole_coupling_size_MHz": 7.55, "highest_NQR_line_MHz": 2.27}, "Mg2": {"Vzz_1e21_V_per_m2": 1.87, "asymmetry": 0.0, "Vzz_axis": "along c (towards a neighbouring Pd)", "isotope": "25Mg", "quadrupole_coupling_size_MHz": 8.98, "highest_NQR_line_MHz": 2.69}, "Pd1": {"Vzz_1e21_V_per_m2": 1.85, "asymmetry": 0.0, "isotope": "105Pd", "quadrupole_coupling_size_MHz": 29.6, "highest_NQR_line_MHz": 8.87}, "Pd2": {"Vzz_1e21_V_per_m2": -2.86, "asymmetry": 0.0, "isotope": "105Pd", "quadrupole_coupling_size_MHz": 45.6, "highest_NQR_line_MHz": 13.7}, "Pd3": {"Vzz_1e21_V_per_m2": 1.91, "asymmetry": 0.0, "isotope": "105Pd", "quadrupole_coupling_size_MHz": 30.5, "highest_NQR_line_MHz": 9.15}, "Si1": {"Vzz_1e21_V_per_m2": 1.21, "asymmetry": 0.0}, "Si2": {"Vzz_1e21_V_per_m2": -1.17, "asymmetry": 0.0}}}, "ground_state": {"method": "r²SCAN", "program": "our DFT code", "energy_above_hull_meV_per_atom": 77, "magnetic_order": "none"}, "notes_on_the_results": {"notes": ["The gradient at Pd1, Pd2 and Pd3 is what is left of large parts that cancel. In our repeats of gradients over 0.3 × 10²¹ V/m² that passed our other checks, our DFT code's and VASP's sizes differed by over a quarter at 3 of 36 sites of Pd and 12 of 55 of Pt.", "At Pd1, Pd2, Pd3, Si1 and Si2, a coarser mesh of k-points may change the gradient by up to a quarter, or by 0.04 × 10²¹ V/m² where it is small."]}, "run_times": {"this_property": ["Our DFT code, r²SCAN single point with electric field gradients (7 atoms, 4,000 k-points): 15 s on 16 vCPUs (Intel Xeon).", "Our DFT code, r²SCAN single point with electric field gradients (7 atoms, 2,048 k-points): 63 s on 4 vCPUs (Intel Xeon).", "Together these used 8.2 vCPU-minutes."]}}